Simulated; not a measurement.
{"series": "A free film of ZrO2 with faces that come from the fluorite cube's {111}, 5 layers of cations thick, at its crystal's own lattice, with 1 × (NH3 taken up) on each face of the cell", "what_changes": "the phase and its face", "about": "These values are gathered from the members' own records, and the series may have further members that aren't given here. A pair of members is compared in the methods that have both. The methods disagree on it if two put it in opposite orders, each by more than any stated margin, and it's otherwise too close to tell if one is within that margin. Signs are counted likewise. A percentage is null where the mean size is within the margin. Agreement between methods doesn't show that they're right.", "quantities": [{"quantity": "the mean surface energy of its two faces, against free NH3 at 0 K, in J/m²", "methods_and_checks": ["Single points, in VASP unless another code is named, on r²SCAN+rVV10 structures that the learned potential PET-MAD searched, at 0 K with static nuclei. One-shot HSE06 is HSE06's energy and levels on r²SCAN+rVV10's orbitals, without self-consistency. r²SCAN+rVV10's adsorption energies of water, with no vibrations, against 10 heats measured on oxides' powders: 39% off on average (our mark is 25%), and 10 are too large in size; the changes between them are 59% off (mark 50%), and 26 of 33 go the right way. This missed our marks. r²SCAN+rVV10's adsorption energies of water and ammonia, with no vibrations, against 6 from thermal desorption off single faces of TiO2 and MgO: 24% off on average (our mark is 25%), and 5 are too large in size; the changes between them are 40% off (mark 50%), and 6 of 6 go the right way. This met our marks. r²SCAN+rVV10's surface energies with water, against 7 measured on powders: 62% off on average (our mark is 25%), and 0 are too large in size; the changes between them are 92% off (mark 50%), and 13 of 17 go the right way. This missed our marks. A search with twice the effort, from another seed, found a lower form, by over 0.02 J/m², in 3 of 34 films with an ending or moved ions that keep their phase. The largest gain was 0.09 J/m², or 8% of their mean surface energy. The records give the forms so found, but a film with no such start may have missed as much."], "members": [{"member": "monoclinic (P2₁/c), (-111)", "r²SCAN+rVV10": 0.902, "r²SCAN": 0.738, "PBEsol": 0.68, "LDA": 0.779, "one-shot HSE06": 0.698}, {"member": "monoclinic (P2₁/c), (111)", "r²SCAN+rVV10": 1.065, "r²SCAN": 0.892, "PBEsol": 0.828, "LDA": 0.947, "one-shot HSE06": 0.84}, {"member": "polar orthorhombic (Pca2₁), (111)", "note": "Its faces have over 11 μC/cm² of uncancelled charge."}, {"member": "tetragonal (P4₂/nmc), (101)", "r²SCAN+rVV10": 1.0, "r²SCAN": 0.821, "PBEsol": 0.756, "LDA": 0.873, "one-shot HSE06": 0.77}], "agreement": {"margin": 0.02, "all methods": {"on_each_member's_sign": {"agree": 3, "disagree": 0}, "on_each_pair's_order": {"agree": 3, "disagree": 0}}, "r²SCAN against r²SCAN+rVV10": {"on_each_member's_sign": {"agree": 3, "disagree": 0}, "on_each_pair's_order": {"agree": 3, "disagree": 0}, "mean_difference": -0.172, "mean_absolute_difference_as_percent_of_the_mean_size": 17.4, "mean_absolute_difference_in_changes_between_members_as_percent_of_their_mean_size": 9.2}, "PBEsol against r²SCAN+rVV10": {"on_each_member's_sign": {"agree": 3, "disagree": 0}, "on_each_pair's_order": {"agree": 3, "disagree": 0}, "mean_difference": -0.234, "mean_absolute_difference_as_percent_of_the_mean_size": 23.7, "mean_absolute_difference_in_changes_between_members_as_percent_of_their_mean_size": 13.5}, "LDA against r²SCAN+rVV10": {"on_each_member's_sign": {"agree": 3, "disagree": 0}, "on_each_pair's_order": {"agree": 3, "disagree": 0}, "mean_difference": -0.123, "mean_absolute_difference_as_percent_of_the_mean_size": 12.4, "mean_absolute_difference_in_changes_between_members_as_percent_of_their_mean_size": 5.5}, "one-shot HSE06 against r²SCAN+rVV10": {"on_each_member's_sign": {"agree": 3, "disagree": 0}, "on_each_pair's_order": {"agree": 3, "disagree": 0}, "mean_difference": -0.22, "mean_absolute_difference_as_percent_of_the_mean_size": 22.2, "mean_absolute_difference_in_changes_between_members_as_percent_of_their_mean_size": 16.0}}}, {"quantity": "the film's energy over the compound's usual crystal, against free NH3 at 0 K, in meV per cation", "methods_and_checks": ["Single points, in VASP unless another code is named, on r²SCAN+rVV10 structures that the learned potential PET-MAD searched, at 0 K with static nuclei. One-shot HSE06 is HSE06's energy and levels on r²SCAN+rVV10's orbitals, without self-consistency. r²SCAN+rVV10's adsorption energies of water, with no vibrations, against 10 heats measured on oxides' powders: 39% off on average (our mark is 25%), and 10 are too large in size; the changes between them are 59% off (mark 50%), and 26 of 33 go the right way. This missed our marks. r²SCAN+rVV10's adsorption energies of water and ammonia, with no vibrations, against 6 from thermal desorption off single faces of TiO2 and MgO: 24% off on average (our mark is 25%), and 5 are too large in size; the changes between them are 40% off (mark 50%), and 6 of 6 go the right way. This met our marks. r²SCAN+rVV10's surface energies with water, against 7 measured on powders: 62% off on average (our mark is 25%), and 0 are too large in size; the changes between them are 92% off (mark 50%), and 13 of 17 go the right way. This missed our marks. A search with twice the effort, from another seed, found a lower form, by over 0.02 J/m², in 3 of 34 films with an ending or moved ions that keep their phase. The largest gain was 0.09 J/m², or 8% of their mean surface energy. The records give the forms so found, but a film with no such start may have missed as much."], "members": [{"member": "monoclinic (P2₁/c), (-111)", "r²SCAN+rVV10": 249.8, "r²SCAN": 204.3, "PBEsol": 188.5, "LDA": 215.7, "one-shot HSE06": 193.5}, {"member": "monoclinic (P2₁/c), (111)", "r²SCAN+rVV10": 328.4, "r²SCAN": 275.2, "PBEsol": 255.2, "LDA": 292.0, "one-shot HSE06": 259.1}, {"member": "polar orthorhombic (Pca2₁), (111)", "note": "Its faces have over 11 μC/cm² of uncancelled charge.", "r²SCAN+rVV10": 347.2, "r²SCAN": 309.8, "PBEsol": 291.3, "LDA": 309.8, "one-shot HSE06": 304.1}, {"member": "tetragonal (P4₂/nmc), (101)", "r²SCAN+rVV10": 344.6, "r²SCAN": 312.7, "PBEsol": 293.3, "LDA": 302.4, "one-shot HSE06": 315.1}], "agreement": {"margin": 3.0, "all methods": {"on_each_member's_sign": {"agree": 4, "disagree": 0}, "on_each_pair's_order": {"agree": 5, "disagree": 1}}, "r²SCAN against r²SCAN+rVV10": {"on_each_member's_sign": {"agree": 4, "disagree": 0}, "on_each_pair's_order": {"agree": 5, "disagree": 0, "too_close_to_tell": 1}, "mean_difference": -42.0, "mean_absolute_difference_as_percent_of_the_mean_size": 13.2, "mean_absolute_difference_in_changes_between_members_as_percent_of_their_mean_size": 23.3}, "PBEsol against r²SCAN+rVV10": {"on_each_member's_sign": {"agree": 4, "disagree": 0}, "on_each_pair's_order": {"agree": 5, "disagree": 0, "too_close_to_tell": 1}, "mean_difference": -60.4, "mean_absolute_difference_as_percent_of_the_mean_size": 19.0, "mean_absolute_difference_in_changes_between_members_as_percent_of_their_mean_size": 23.1}, "LDA against r²SCAN+rVV10": {"on_each_member's_sign": {"agree": 4, "disagree": 0}, "on_each_pair's_order": {"agree": 5, "disagree": 0, "too_close_to_tell": 1}, "mean_difference": -37.5, "mean_absolute_difference_as_percent_of_the_mean_size": 11.8, "mean_absolute_difference_in_changes_between_members_as_percent_of_their_mean_size": 8.2}, "one-shot HSE06 against r²SCAN+rVV10": {"on_each_member's_sign": {"agree": 4, "disagree": 0}, "on_each_pair's_order": {"agree": 5, "disagree": 0, "too_close_to_tell": 1}, "mean_difference": -49.5, "mean_absolute_difference_as_percent_of_the_mean_size": 15.6, "mean_absolute_difference_in_changes_between_members_as_percent_of_their_mean_size": 43.0}}}, {"quantity": "the film's gap, in eV", "methods_and_checks": ["Single points, in VASP unless another code is named, on r²SCAN+rVV10 structures that the learned potential PET-MAD searched, at 0 K with static nuclei. One-shot HSE06 is HSE06's energy and levels on r²SCAN+rVV10's orbitals, without self-consistency. The crystals' ionisation energies in HSE06, one-shot or self-consistent, against 9 from photoemission on oxides and GaN: 7% off on average (our mark is 10%), and 3 are too large in size; the changes between them are 71% off (mark 50%), and 24 of 27 go the right way. This missed our marks. A search with twice the effort, from another seed, found a lower form, by over 0.02 J/m², in 3 of 34 films with an ending or moved ions that keep their phase. The largest gain was 0.09 J/m², or 8% of their mean surface energy. The records give the forms so found, but a film with no such start may have missed as much. With hydrogen on the faces, the levels depend on which of several nearly tied arrangements is lowest. In 33 of our first 94 watered films with several forms, those within 0.1 eV of each other differed by over 0.5 eV in the vacuum's step, and by up to 1.9 eV, or 30% of an ionisation energy. One-shot gaps are wider than self-consistent ones by 10% in TiO2, 32% in CeO2, and within 5% of them in our other compounds that had both."], "members": [{"member": "monoclinic (P2₁/c), (-111)", "r²SCAN+rVV10": 4.1, "one-shot HSE06": 5.29}, {"member": "monoclinic (P2₁/c), (111)", "r²SCAN+rVV10": 4.29, "one-shot HSE06": 5.47}, {"member": "polar orthorhombic (Pca2₁), (111)", "note": "Its faces have over 11 μC/cm² of uncancelled charge.", "r²SCAN+rVV10": 2.96, "one-shot HSE06": 4.16}, {"member": "tetragonal (P4₂/nmc), (101)", "r²SCAN+rVV10": 4.32, "one-shot HSE06": 5.54}], "agreement": {"margin": 0.05, "one-shot HSE06 against r²SCAN+rVV10": {"on_each_member's_sign": {"agree": 4, "disagree": 0}, "on_each_pair's_order": {"agree": 5, "disagree": 0, "too_close_to_tell": 1}, "mean_difference": 1.2, "mean_absolute_difference_as_percent_of_the_mean_size": 30.6, "mean_absolute_difference_in_changes_between_members_as_percent_of_their_mean_size": 3.0}}}, {"quantity": "the crystal's ionisation energy through the film's faces, as their mean, in eV", "methods_and_checks": ["Single points, in VASP unless another code is named, on r²SCAN+rVV10 structures that the learned potential PET-MAD searched, at 0 K with static nuclei. One-shot HSE06 is HSE06's energy and levels on r²SCAN+rVV10's orbitals, without self-consistency. The crystals' ionisation energies in HSE06, one-shot or self-consistent, against 9 from photoemission on oxides and GaN: 7% off on average (our mark is 10%), and 3 are too large in size; the changes between them are 71% off (mark 50%), and 24 of 27 go the right way. This missed our marks. A search with twice the effort, from another seed, found a lower form, by over 0.02 J/m², in 3 of 34 films with an ending or moved ions that keep their phase. The largest gain was 0.09 J/m², or 8% of their mean surface energy. The records give the forms so found, but a film with no such start may have missed as much. With hydrogen on the faces, the levels depend on which of several nearly tied arrangements is lowest. In 33 of our first 94 watered films with several forms, those within 0.1 eV of each other differed by over 0.5 eV in the vacuum's step, and by up to 1.9 eV, or 30% of an ionisation energy. One-shot gaps are wider than self-consistent ones by 10% in TiO2, 32% in CeO2, and within 5% of them in our other compounds that had both."], "members": [{"member": "monoclinic (P2₁/c), (-111)", "r²SCAN+rVV10": 5.68, "one-shot HSE06": 6.41}, {"member": "monoclinic (P2₁/c), (111)", "r²SCAN+rVV10": 6.06, "one-shot HSE06": 6.79}, {"member": "polar orthorhombic (Pca2₁), (111)", "note": "Its faces have over 11 μC/cm² of uncancelled charge."}, {"member": "tetragonal (P4₂/nmc), (101)", "r²SCAN+rVV10": 6.14, "one-shot HSE06": 6.86}], "agreement": {"margin": 0.05, "one-shot HSE06 against r²SCAN+rVV10": {"on_each_member's_sign": {"agree": 3, "disagree": 0}, "on_each_pair's_order": {"agree": 3, "disagree": 0}, "mean_difference": 0.727, "mean_absolute_difference_as_percent_of_the_mean_size": 12.2, "mean_absolute_difference_in_changes_between_members_as_percent_of_their_mean_size": 2.2}}}, {"quantity": "the energy of the change from the bare film, against free NH3 at 0 K, in eV for each (NH3 taken up)", "methods_and_checks": ["Single points, in VASP unless another code is named, on r²SCAN+rVV10 structures that the learned potential PET-MAD searched, at 0 K with static nuclei. One-shot HSE06 is HSE06's energy and levels on r²SCAN+rVV10's orbitals, without self-consistency. r²SCAN+rVV10's adsorption energies of water, with no vibrations, against 10 heats measured on oxides' powders: 39% off on average (our mark is 25%), and 10 are too large in size; the changes between them are 59% off (mark 50%), and 26 of 33 go the right way. This missed our marks. r²SCAN+rVV10's adsorption energies of water and ammonia, with no vibrations, against 6 from thermal desorption off single faces of TiO2 and MgO: 24% off on average (our mark is 25%), and 5 are too large in size; the changes between them are 40% off (mark 50%), and 6 of 6 go the right way. This met our marks. r²SCAN+rVV10's surface energies with water, against 7 measured on powders: 62% off on average (our mark is 25%), and 0 are too large in size; the changes between them are 92% off (mark 50%), and 13 of 17 go the right way. This missed our marks. A search with twice the effort, from another seed, found a lower form, by over 0.02 J/m², in 3 of 34 films with an ending or moved ions that keep their phase. The largest gain was 0.09 J/m², or 8% of their mean surface energy. The records give the forms so found, but a film with no such start may have missed as much."], "members": [{"member": "monoclinic (P2₁/c), (-111)", "r²SCAN+rVV10": -1.277, "r²SCAN": -1.115, "PBEsol": -1.113, "LDA": -1.426, "one-shot HSE06": -0.956}, {"member": "monoclinic (P2₁/c), (111)", "r²SCAN+rVV10": -1.539, "r²SCAN": -1.382, "PBEsol": -1.404, "LDA": -1.765, "one-shot HSE06": -1.24}, {"member": "polar orthorhombic (Pca2₁), (111)", "note": "Its faces have over 11 μC/cm² of uncancelled charge.", "r²SCAN+rVV10": -1.414, "r²SCAN": -1.253, "PBEsol": -1.297, "LDA": -1.684, "one-shot HSE06": -1.14}, {"member": "tetragonal (P4₂/nmc), (101)", "r²SCAN+rVV10": -1.309, "r²SCAN": -1.187, "PBEsol": -1.234, "LDA": -1.527, "one-shot HSE06": -1.106}], "agreement": {"margin": 0.03, "all methods": {"on_each_member's_sign": {"agree": 4, "disagree": 0}, "on_each_pair's_order": {"agree": 6, "disagree": 0}}, "r²SCAN against r²SCAN+rVV10": {"on_each_member's_sign": {"agree": 4, "disagree": 0}, "on_each_pair's_order": {"agree": 6, "disagree": 0}, "mean_difference": 0.15, "mean_absolute_difference_as_percent_of_the_mean_size": 10.9, "mean_absolute_difference_in_changes_between_members_as_percent_of_their_mean_size": 13.9}, "PBEsol against r²SCAN+rVV10": {"on_each_member's_sign": {"agree": 4, "disagree": 0}, "on_each_pair's_order": {"agree": 6, "disagree": 0}, "mean_difference": 0.123, "mean_absolute_difference_as_percent_of_the_mean_size": 8.9, "mean_absolute_difference_in_changes_between_members_as_percent_of_their_mean_size": 32.0}, "LDA against r²SCAN+rVV10": {"on_each_member's_sign": {"agree": 4, "disagree": 0}, "on_each_pair's_order": {"agree": 6, "disagree": 0}, "mean_difference": -0.216, "mean_absolute_difference_as_percent_of_the_mean_size": 15.6, "mean_absolute_difference_in_changes_between_members_as_percent_of_their_mean_size": 41.6}, "one-shot HSE06 against r²SCAN+rVV10": {"on_each_member's_sign": {"agree": 4, "disagree": 0}, "on_each_pair's_order": {"agree": 6, "disagree": 0}, "mean_difference": 0.274, "mean_absolute_difference_as_percent_of_the_mean_size": 19.8, "mean_absolute_difference_in_changes_between_members_as_percent_of_their_mean_size": 42.5}}}, {"quantity": "the mean surface stress, in N/m", "methods_and_checks": ["Single points, in VASP unless another code is named, on r²SCAN+rVV10 structures that the learned potential PET-MAD searched, at 0 K with static nuclei. One-shot HSE06 is HSE06's energy and levels on r²SCAN+rVV10's orbitals, without self-consistency. It hasn't been checked against measurements. A search with twice the effort, from another seed, found a lower form, by over 0.02 J/m², in 3 of 34 films with an ending or moved ions that keep their phase. The largest gain was 0.09 J/m², or 8% of their mean surface energy. The records give the forms so found, but a film with no such start may have missed as much."], "members": [{"member": "monoclinic (P2₁/c), (-111)", "r²SCAN+rVV10": 3.09}, {"member": "monoclinic (P2₁/c), (111)", "r²SCAN+rVV10": 2.86}, {"member": "polar orthorhombic (Pca2₁), (111)", "note": "Its faces have over 11 μC/cm² of uncancelled charge."}, {"member": "tetragonal (P4₂/nmc), (101)", "r²SCAN+rVV10": 3.19}]}]}